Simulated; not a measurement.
{"formula": "Mg3Pd12Cu", "space_group": "P4/mmm", "property": "orbital make-up of the electronic states", "method": {"name": "r²SCAN, with Löwdin's projections of the states", "program": "our DFT code", "known_error": "In our tests on 61 crystals, our DFT code and VASP agreed within 0.05 eV on a centre and 1 point on a share nine times in ten, but another choice of orbitals often changes a share by 10 to 60% of itself, and typically moves a centre by 0.1 eV, or by 0.3 for an early metal's d and 0.7 for a metal's p."}, "notes": ["Our DFT code projects the states on free atoms' orbitals, made orthogonal by Löwdin's method, and our own script averages over energy, so counts and shares are approximate.", "A shell's centre is the mean energy of the middle 80% of its filled states, over all its element's atoms, and its marks are the means around their 10% and 90% points. Its count includes its share of the bonds, so a formally empty shell has one too.", "Energies are from the Fermi level, and states are counted down to −12 eV. A shell may have gaps between its marks, so its centre is a mean and needn't be a level. Weight in a distant band can pull a mark far out, and the centre too.", "Densities of states are of both spins, and are converged to about 5%, except beside narrow peaks and in dips. Those at the Fermi level are averaged over about 0.1 eV, so beside a steep edge they take in its tail.", "The rest of the states lies in shells that aren't named, such as most elements' outer s, or in no orbital, as between the atoms. Most metals' empty p shells aren't projected on, so their neighbours' counts and shares take in part of that weight."], "structure": {"cell": {"a": 3.906, "c": 15.645}, "sites": [["Mg", "1a", 0, 0, 0], ["Mg", "2g", 0, 0, 0.2534], ["Pd", "1c", 0.5, 0.5, 0], ["Pd", "1d", 0.5, 0.5, 0.5], ["Pd", "2h", 0.5, 0.5, 0.2537], ["Pd", "4i", 0, 0.5, 0.1269], ["Pd", "4i", 0, 0.5, 0.3801], ["Cu", "1b", 0, 0, 0.5]], "relaxed_in": "r²SCAN", "starting_structure": "a calculated one from the Alexandria database"}, "values": {"filled_shells": {"Pd 4d": {"electrons_per_atom": 9.4, "centre_eV": -2.6, "lower_mark_eV": -4.4, "upper_mark_eV": -0.8}, "Cu 3d": {"electrons_per_atom": 9.8, "centre_eV": -2.16, "lower_mark_eV": -3.8, "upper_mark_eV": -0.9}}, "states_at_the_fermi_level_per_eV_per_atom": 0.95, "mean_states_per_eV_per_atom_in_ranges_from_the_fermi_level": {"−1.5 to 0 eV": 1.46, "−0.3 to 0 eV": 1.06, "0 to 0.3 eV": 0.69, "0 to 1.5 eV": 0.33}, "shares_at_the_fermi_level_percent": {"Pd 4d": 85, "Cu 3d": 1, "the rest": 14}, "states_at_the_fermi_level_per_eV_per_atom_of_its_element": {"Pd 4d": 1.08, "Cu 3d": 0.16}}, "ground_state": {"method": "r²SCAN", "program": "our DFT code", "energy_above_hull_meV_per_atom": 14, "magnetic_order": "none"}, "notes_on_the_results": {"notes": ["Within 1.5 eV of the Fermi level the density of states, per eV and atom and averaged over about 0.1 eV, is highest (2.50) at the lower end of that range. Within 1.5 eV of the Fermi level it is lowest (0.16) at the upper end of that range."]}, "run_times": {"this_property": ["Our DFT code, r²SCAN single point with density of states (16 atoms, 243 k-points, 1,445-point k-mesh for the density of states): 59 s on 16 vCPUs (Intel Xeon)."]}}